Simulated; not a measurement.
{"property": "capture of carriers at a defect's level", "host": "wurtzite GaN", "formula": "GaN", "space_group": "P6_3mc", "defect": "Nb on a site of Ga", "symbol": "Nb_Ga", "level": "(+1/0)", "series": ["Capture at the levels of Nb_Ga in wurtzite GaN", "Capture at the (+1/0) level of Nb_Ga in wurtzite GaN, alone and with a neighbouring defect", "Capture at the (+1/0) level of defects on a site of Ga in wurtzite GaN", "Capture at the (+1/0) level of Nb on a cation's site, in several hosts"], "method": "Every value is calculated by DFT, and not measured, in our plane-wave PAW DFT code. Each is under its method's name: the screened hybrid HSE06; DD-r²SCAN, which is r²SCAN with a share of 1/ε∞ = 0.184 of unscreened exact exchange; the middle-range hybrid HISS; or plain r²SCAN, whose gap is too narrow. The cell has 156 sites, on r²SCAN's lattice, with one mean-value k-point and smooth cutoffs centred on 480 eV (HSE06 and HISS) and 510 eV (DD-r²SCAN and r²SCAN). Each charge's start came from a search of many sites, shapes and spins in r²SCAN and HSE06. HSE06 relaxed those starts. To find two states that a downhill path joins, one charge's structure is then given the other charge and relaxed. Each method relaxed both states at those spins, and followed each along the line through the minima, with closed shells kept unpolarised. Lower electronic states were searched for at both minima's structures, and not at the other points. The points take a looser SCF tolerance than the default, which moved a test's energy by under 0.2 meV. Where the carrier leaves its orbital on the defect, the difference of the two curves is extended as a straight line. Levels have Kumagai and Oba's correction (Phys. Rev. B 89, 195205), and count from that method's own band edges. The ions beyond the cell are added, as a second vibration that a point charge displaces, to the relaxation energies, Huang–Rhys factors, light, barriers and cross-sections. Cross-sections follow Alkauskas, Yan and Van de Walle (Phys. Rev. B 90, 075202), on each method's anharmonic curves. All take HSE06's electron–phonon coupling with the bands within 26 meV of the edge, uncorrected for the cell's charge, and a point charge's Sommerfeld factor at HSE06's harmonic mean mass. That analysis is by our own code. There is no spin–orbit coupling, dispersion term, vibrational entropy or narrowing of the gap by vibrations.", "lab_check": {"result": "This kind missed most of the marks that were set before it was compared with measurements. Only its levels passed. The figures are HSE06's, mostly for Si, Ge and GaN, and no gate oxide or silicon nitride was checked.", "levels": "Passed in HSE06 and DD-r²SCAN, and missed in the other two. 55 of 57 were found, and missed by 0.13 eV on average (10% of the gap), and by up to 0.67. DD-r²SCAN's missed by 0.13, HISS's by 0.18 and r²SCAN's by 0.28. Differences within a host missed by 0.14 eV, which is 90% of their mean size, though those over 0.2 eV had the right sign in 93% of pairs. The only three in oxides (Ga₂O₃ and ZnO) were all about 0.4 eV too shallow (34 to 71% of their depth). HSE06's gaps of GaN and AlN are 8% too narrow, and the other hybrids' 5 to 16% too wide. Oxides' gaps may be further off.", "relaxation_energies": "Missed. 20 were too large by 0.17 eV on average (53% of the measured mean), as an offset and not a factor, and the other hybrids' were larger still. In GaN about 0.07 eV of that comes from how the measured ones are defined. Changes within a host were good to 28%, and those over 0.1 eV had the right sign in 96% of pairs. Ten phonon energies were 37% too low, largely as they leave out the ions beyond the cell.", "light": "Missed. All 16 energies were too low, by 0.45 eV on average (17%; DD-r²SCAN's missed by 12% and HISS's by 11%) and by up to 1.3 in ZnO, though changes over 0.2 eV within a host all had the right sign. Ten widths in GaN were within 11% on average, but their order was unreliable.", "cross_sections": "Missed badly. 30 of 44 got a value. The 16 that release under three times their relaxation energy were off by a median factor of 10, and by up to 10⁵. The other 14 were off by a median factor of about 6,000, and by up to 10¹⁰ or more, nearly all too low, as were all 7 at attractive centres.", "barriers": "Missed. The cross-sections' own had a value for only 11, which missed by 0.02 eV on average, or as much as their size. Of the 16 classical barriers on the curves, 8 were under 0.1 eV, and the rest were 0.12 to 2.3 eV. So a high barrier or a small cross-section here doesn't show that the real capture is slow."}, "known_error": "A random sample, of 69 levels of 25 defects, was repeated in HSE06 in a cell about twice as large, at one k-point. In gaps over 2 eV the levels moved by 0.3% of the gap on average, the relaxation energies by 1.5% of their mean and the barriers by 5% of theirs. In narrower gaps those were 1.3%, 7% and 27%, the last mostly in a few cases. Cross-sections typically moved under twofold, but at worst by over 10⁵ (in Ge). By the later, fuller set of those repeats, about one in nine distances between the minima, and one in seven Huang–Rhys factors, moved by 10% or more. Searching 26 crossings in all coordinates changed their barriers by about 20% of their mean, and lowered 5 by over 0.1 eV. In a small cell, VASP's HSE06 repeated 172 sums of the two relaxation energies to 0.3% of their mean in the wider gaps, and to 0.5% in the narrower. In one more it ended in another electronic state, and was 55% higher. A barrier that rests on an extended curve is rough. Searching 47 defects again, with three times the random moves, found a state that was over 0.1 eV lower at 5 of their 154 stable charges (3%), all in oxides.", "definitions": "Q is the mass-weighted distance along the straight line from the higher charge's minimum (x = 0) to the lower's (x = 1). A charge's relaxation energy is its energy at the other's structure above its own minimum. Its phonon energy is from the cell's curvature along Q about that minimum, and its Huang–Rhys factor counts the phonons in its relaxation. A barrier on the curves is the least classical energy at which the two states meet, with the carrier at its band's edge. Tunnelling or a crossing off the line can make a real activation energy far lower, and a repulsive centre's field adds to it. Marcus's is (released − λ)²/4λ, for the mean relaxation energy λ, where the two are within twofold. A capture is inverted if it releases more than the final charge's relaxation energy. Light's energies are vertical ones, between the level and that band's edge. They're given where they lie in the gap and both charges keep the carrier on the defect, and don't show that it glows. A width is at half height, for a Gaussian. It takes one vibration along the line for all those in the cell, and so is narrower than they would give wherever soft and stiff ones both take part. A cross-section is for direct capture by many phonons alone, into one final structure, and is the coefficient over √(3kT/m), with the density-of-states mass. It leaves out capture through excited or hydrogen-like states, other vibrations, Auger capture and light, so a real one can be far larger. The carrier is taken to be in its band, though many oxides trap holes by themselves. A host's atom between the sites, with an empty site beside it, has sometimes just swung aside by about 1 Å, with its bonds whole. A small v is a vacancy.", "notes_with_values_in_HSE06_unless_they_name_another_method": ["Some of these results are doubtful; see the notes after them."], "band_gap_eV": {"HSE06": 3.21, "DD-r²SCAN": 3.69, "HISS": 4.06, "r²SCAN": 2.36}, "level_above_valence_band_eV": {"HSE06": 3.04, "DD-r²SCAN": 3.18, "HISS": 3.29, "r²SCAN": 2.51}, "distance_between_the_minima_u½Å": {"HSE06": 1.35, "DD-r²SCAN": 1.25, "HISS": 1.24, "r²SCAN": 1.29}, "longest_move_of_an_atom_Å": {"HSE06": 0.1, "DD-r²SCAN": 0.1, "HISS": 0.11, "r²SCAN": 0.1}, "part_of_each_relaxation_energy_from_ions_beyond_the_cell_eV": 0.14, "states": [{"charge": 1, "net_spin_μB": 1, "structure_in_HSE06": "One Nb lies on a 4-fold site of Ga, with 4 N at 1.98 to 2.05 Å.", "relaxation_energy_eV": {"HSE06": 0.64, "DD-r²SCAN": 0.66, "HISS": 0.71, "r²SCAN": 0.59}, "phonon_energy_meV": {"HSE06": 49, "DD-r²SCAN": 54, "HISS": 57, "r²SCAN": 48}, "Huang_Rhys_factor": {"HSE06": 12.0, "DD-r²SCAN": 11.0, "HISS": 12.0, "r²SCAN": 11.0}}, {"charge": 0, "net_spin_μB": 2, "structure_in_HSE06": "One Nb lies on a 4-fold site of Ga, with 4 N at 2.06 to 2.16 Å.", "relaxation_is_a_rough_one_from_an_extended_curve_in": "r²SCAN", "relaxation_energy_eV": {"HSE06": 0.61, "DD-r²SCAN": 0.63, "HISS": 0.69, "r²SCAN": 0.5}, "phonon_energy_meV": {"HSE06": 46, "DD-r²SCAN": 50, "HISS": 53, "r²SCAN": 45}, "Huang_Rhys_factor": {"HSE06": 12.0, "DD-r²SCAN": 11.0, "HISS": 12.0, "r²SCAN": 9.4}}], "electron_capture": {"reaction": "Nb_Ga(+1) + e⁻ → Nb_Ga(0)", "centre": "attractive", "energy_released_eV": {"HSE06": 0.17, "DD-r²SCAN": 0.51, "HISS": 0.77, "r²SCAN": -0.15}, "barrier_on_the_curves_eV": {"HSE06": 0.08, "DD-r²SCAN": 0.01, "HISS": 0.0}, "Marcus's_barrier_eV": {"HSE06": 0.08, "DD-r²SCAN": 0.01, "HISS": 0.0, "r²SCAN": 0.22}, "emitted_light_eV": {"HISS": 0.08}, "absorbed_light_that_frees_the_carrier_eV": {"HSE06": 0.81, "DD-r²SCAN": 1.17, "HISS": 1.48, "r²SCAN": 0.44}, "doubts_on_the_cross_section": "An attractive centre often captures much faster through its hydrogen-like states.", "direct_multiphonon_cross_section_at_300_K_cm²": {"HSE06": 2.4e-17, "DD-r²SCAN": 3.7e-16, "HISS": 4.5e-16, "r²SCAN": 3.3e-20}, "its_range_among_the_hybrids_in_decades": 1.3, "in_HSE06": {"coupling_eV_per_u½Å": 0.0058, "coupling_taken_at": "Nb_Ga(0)", "Sommerfeld_factor_at_300_K": 7.4, "coefficient_at_300_K_cm³_per_s": 6.2e-10, "cross_section_cm²": {"150 K": 2.5e-17, "450 K": 2.5e-17}, "its_activation_energy_near_300_K_eV": 0.0}}, "hole_capture": {"reaction": "Nb_Ga(0) + h⁺ → Nb_Ga(+1)", "centre": "neutral", "energy_released_eV": {"HSE06": 3.04, "DD-r²SCAN": 3.18, "HISS": 3.29, "r²SCAN": 2.51}, "barrier_rests_on_an_extended_curve_in": "HSE06, DD-r²SCAN, HISS and r²SCAN", "Marcus's_barrier_eV": {"HSE06": 2.35, "DD-r²SCAN": 2.5, "HISS": 2.41, "r²SCAN": 1.79}, "emitted_light_eV": {"HSE06": 2.4, "DD-r²SCAN": 2.52, "HISS": 2.58, "r²SCAN": 1.92}, "its_width_at_0_K_eV": {"HSE06": 0.45, "DD-r²SCAN": 0.47, "HISS": 0.49, "r²SCAN": 0.43}, "absorbed_light_that_frees_the_carrier_eV": {"HISS": 3.98}, "doubts_on_the_cross_section": "In HSE06 the capture releases over three times its relaxation energy, where one vibration gives far too little, and other routes usually take over. The coupling along the line is very weak, as it is where symmetry forbids it, so other vibrations, or a band just past the edge, may carry the capture.", "direct_multiphonon_cross_section_at_300_K_cm²": {"HSE06": "under 1e-24", "DD-r²SCAN": "under 1e-24", "HISS": "under 1e-24", "r²SCAN": "under 1e-24"}, "in_HSE06": {"coupling_eV_per_u½Å": 0.0013, "coupling_taken_at": "Nb_Ga(+1)", "Sommerfeld_factor_at_300_K": 1.0}}, "agreement_between_methods": {"the_level_lies": {"in the gap's upper half": "HSE06, DD-r²SCAN and HISS", "outside the gap": "r²SCAN"}, "the_lower_barrier_on_the_curves_is": {"the electron's": "HSE06, DD-r²SCAN, HISS and r²SCAN"}, "the_electron's_capture_is": {"not inverted": "HSE06, DD-r²SCAN and r²SCAN", "inverted": "HISS"}, "the_hole's_capture_is": {"inverted": "HSE06, DD-r²SCAN, HISS and r²SCAN"}, "range_of_λ_among_the_hybrids_as_percent_of_its_mean": 11}, "atoms_in_HSE06": {"orbital_that_takes_the_carrier": "By Löwdin's projections at x = 0.5 and one k-point, which can make like atoms differ, it has 75% on Nb1 (mostly d), and 1% on the half of the atoms that is furthest from the defect.", "bonds_and_near_distances_that_change_most_Å_from_+1_to_0": ["N4–Nb1 2.046 → 2.159", "N1–Nb1 1.977 → 2.065", "N2–Nb1 1.998 → 2.065", "Ga1–N1 2.004 → 1.940", "Ga2–N2 1.985 → 1.929", "N3–Ga3 1.979 → 1.928"], "columns": "atom | place at x = 0, in Å from the defect's middle | move to x = 1, in Å | moments at x = 0 and 1, in μB | Bader charges likewise", "nearest_atoms": ["Nb1 | 0.00 0.00 0.00 | -0.02 -0.04 -0.07 | 0.73 1.47 | 2.15 1.79", "N1 | -0.03 1.90 -0.53 | 0.01 0.06 -0.04 | 0.01 0.05 | -1.67 -1.70", "N2 | 1.62 -1.02 -0.56 | 0.09 -0.01 -0.02 | 0.02 0.05 | -1.67 -1.70", "N3 | -1.65 -1.00 -0.57 | -0.10 -0.03 -0.01 | 0.03 0.05 | -1.67 -1.70", "N4 | -0.01 -0.02 2.05 | 0.00 -0.01 0.04 | 0.03 0.05 | -1.67 -1.70", "Ga1 | -0.02 1.84 -2.54 | 0.00 0.02 0.02 | 0.01 0.03 | 1.69 1.68", "Ga2 | 3.21 -0.04 0.10 | 0.01 -0.01 0.00 | 0.01 0.02 | 1.69 1.68", "Ga3 | -3.24 -0.04 0.10 | -0.01 -0.01 0.00 | 0.01 0.02 | 1.69 1.68"]}, "curves_in_HSE06": {"columns": "x | Q in u½Å | the cell's energy in eV above its own minimum, of Nb_Ga(+1) | of Nb_Ga(0). Brackets mark a point that the curve leaves out, as one charge's electrons are changing their state there or before it, and a dash one that wasn't obtained.", "points": ["-2.12 | -2.86 | (2.214) | –", "-1.58 | -2.12 | 1.408 | –", "-1.05 | -1.42 | 0.610 | –", "-0.52 | -0.70 | 0.147 | (0.782)", "0.00 | 0.00 | 0.000 | 0.464", "0.25 | 0.34 | 0.032 | 0.261", "0.50 | 0.67 | 0.127 | 0.116", "0.75 | 1.01 | 0.283 | 0.029", "1.00 | 1.35 | 0.495 | 0.000", "1.55 | 2.09 | (1.082) | 0.137", "2.15 | 2.90 | – | 0.594", "2.78 | 3.75 | – | 1.393", "3.45 | 4.65 | – | 2.591"]}, "host_crystal": {"primitive_cell_Å": ["3.1839 0.0000 0.0000", "-1.5920 2.7574 0.0000", "0.0000 0.0000 5.1846"], "supercell_matrix": [[3, -1, 1], [-2, -3, 2], [1, -2, -2]], "nearest_image_Å": 12.6, "means_over_directions_in_r²SCAN": {"optical_permittivity": 5.43, "static_permittivity": 9.95, "mean_longitudinal_optical_phonon_meV": 91}, "masses_of_one_band_and_valley_in_HSE06": {"electron": {"density_of_states": 0.2, "harmonic_mean": 0.2}, "hole": {"density_of_states": 1.4, "harmonic_mean": 0.51}}}, "notes_on_the_results": {"notes_with_values_in_HSE06_unless_they_name_another_method": ["In r²SCAN the level lies outside the gap, so one of the two charges would give up its carrier to a band."]}, "run_times": ["HSE06 relaxation and search for lower electronic states in our DFT code, 3 runs (156 atoms): 27 to 70 s each on one H200.", "HSE06 in our DFT code: both charges' relaxations, the points of both curves, and the searches for lower electronic states (156 atoms): 260 s on one H200.", "HSE06 relaxation of the perfect supercell, and band edges in the primitive cell, in our DFT code (156 atoms): 19 s on one H200.", "HSE06 electron–phonon couplings with the band edges in our DFT code (156 atoms): 165 s on one H200.", "DD-r²SCAN in our DFT code: both charges' relaxations, the points of both curves, and the searches for lower electronic states (156 atoms): 314 s on one H200.", "DD-r²SCAN relaxation of the perfect supercell, and band edges in the primitive cell, in our DFT code (156 atoms): 17 s on one H200.", "HISS in our DFT code: both charges' relaxations, the points of both curves, and the searches for lower electronic states (156 atoms): 395 s on one H200.", "HISS relaxation of the perfect supercell, and band edges in the primitive cell, in our DFT code (156 atoms): 28 s on one H200.", "r²SCAN in our DFT code: both charges' relaxations, the points of both curves, and the searches for lower electronic states (156 atoms): 823 s on 32 vCPUs (AMD EPYC).", "r²SCAN relaxation of the perfect supercell, and band edges in the primitive cell, in our DFT code (156 atoms): 12 s on one H200."]}